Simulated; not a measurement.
{"formula": "Sc4RhIr", "space_group": "C2/c", "property": "magnetic ground state among collinear orders", "method": {"name": "r²SCAN", "program": "dft", "known_error": "On metals with no moment on V to Ni or in an f shell in our tests, it told rightly whether a magnet has a net moment or is an antiferromagnet in 4 of 7, gave moments to 7 of 18 that have no magnetic order, and made weak magnets' moments several times too large. Its competing phases and elements may have used any of our builds. Put on one zero, their energies agreed within 0.13 meV per atom in nine of ten, but about one magnetic run in fifty ended in another state."}, "notes": ["The moments are spins alone, and a site's is that within a sphere whose radius is about 0.4 of its atom's shortest bond.", "A label such as Sc1 counts that element's sites, in the structure's order.", "The values with spin–orbit coupling rest on a further run, with no atom moved and the spins started along c. All the others leave it out.", "The polarisation is averaged over about 0.1 eV."], "caution": "Some of these results are doubtful; see the notes after them.", "values": {"magnetic_order": "ferromagnetic", "kind_of_order_is_decided_in_this_method": false, "net_moment_μB_per_formula_unit": 0.65, "magnetisation_T": 0.061, "site_moments_μB": {"Sc1": 0.1, "Sc2": 0.05}, "spin_polarisation_at_fermi_level_percent": 16, "with_spin_orbit": {"net_spin_moment_μB_per_formula_unit": 0.41}, "without_it_on_the_same_k_points": {"net_spin_moment_μB_per_formula_unit": 0.54}, "list_of_orders": [{"order": "parallel spins", "energy_meV_per_magnetic_atom": 0}, {"order": "no moments", "energy_meV_per_magnetic_atom": 1.9}]}, "structure": {"cell": {"a": 8.385, "b": 12.187, "c": 5.823, "beta": 124.13}, "sites": [["Sc", "8f", 0.1331, 0.1811, 0.101], ["Sc", "8f", 0.1924, 0.4387, 0.2702], ["Rh", "4e", 0, 0.9999, 0.25], ["Ir", "4e", 0, 0.6368, 0.25]], "relaxed_in": "r²SCAN", "starting_structure": "a calculated one from the Alexandria database"}, "ground_state": {"method": "r²SCAN", "program": "dft", "energy_above_hull_meV_per_atom": 78}, "notes_on_the_results": {"notes": ["By their coarse meshes of k-points, the list's energies can be several meV off.", "The magnetic order is undecided, since the lowest states are too close to rank with confidence. One of them has no moments, and the values are for another. DFT often gives a metal weak moments that the real one lacks, so this one's may not be real.", "This is the lowest state found from ten collinear starts. The list's distances and energies, per Sc, are from rougher runs with fewer k-points, on the structure relaxed from parallel spins. With the two compared states relaxed and with the full k-points, the best other state lies 1.0 meV per Sc higher."]}}